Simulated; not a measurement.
{"formula": "Sr2PdAu3Zn4", "space_group": "P-4m2", "property": "plasma frequency and Fermi velocity", "method": {"name": "r²SCAN", "program": "The DFT code and BoltzTraP2 26.3.1", "known_error": "In our tests on 28 metals, its plasma frequencies missed the measured ones by 13% in the median and were mostly too high, most of all in the magnets Fe and FeSn, at 1.7 and 2.6 times the measured."}, "notes": ["BoltzTraP2 interpolated the bands from 252 irreducible k-points. The sums over the Fermi surface are at 300 K, without spin–orbit coupling. The plasma frequency is Drude's, unscreened. All electrons are taken to have one mean free path λ, which isn't calculated. Correlations that make electrons heavier are left out."], "structure": {"cell": {"a": 4.513, "c": 10.221}, "sites": [["Sr", "2g", 0, 0.5, 0.2435], ["Pd", "1a", 0, 0, 0], ["Au", "1b", 0.5, 0.5, 0], ["Au", "2g", 0, 0.5, 0.6296], ["Zn", "1c", 0.5, 0.5, 0.5], ["Zn", "1d", 0, 0, 0.5], ["Zn", "2g", 0, 0.5, 0.8802]], "relaxed_in": "r²SCAN", "starting_structure": "a calculated one from the Alexandria database"}, "values": {"plasma_frequency_eV": 4.96, "rms_fermi_velocity_1e5_m_per_s": 6.87, "resistivity_times_mean_free_path_1e-16_ohm_m2": 14.6, "lowest_plasma_frequency_eV": 3.73, "highest_plasma_frequency_eV": 5.47, "resistivity_times_mean_free_path_along_best_axis_1e-16_ohm_m2": 11.7, "resistivity_times_mean_free_path_along_worst_axis_1e-16_ohm_m2": 28.8}, "ground_state": {"method": "r²SCAN", "program": "dft", "energy_above_hull_meV_per_atom": 24, "magnetic_order": "none"}, "notes_on_the_results": {"notes": ["The plasma frequency is 5.47 eV in the ab plane and 3.73 along c, with a root mean square of 4.96. On their own k-mesh, these sums have 0.41 states per eV and atom at the Fermi level.", "The resistivity times λ is 11.7 × 10⁻¹⁶ Ω m² in the ab plane and 28.8 along c, with a harmonic mean of 14.6."]}, "run_times": {"this_property": ["r²SCAN single point with band energies (10 atoms, 216 k-points, bands at 50 k-points): 26 s on 4 vCPUs (AMD EPYC).", "r²SCAN single point with band energies, 4 runs (10 atoms, 216 k-points): from 14 s (bands at 105 k-points) to 37 s (bands at 320 k-points) on 16 vCPUs (AMD EPYC), summing to 1.8 min.", "BoltzTraP2, band interpolation and Boltzmann transport, 3 runs (10 atoms, 9 bands): from 8 s (50 irreducible k-points) to 8 s (252 irreducible k-points) on 4 vCPUs (Intel Xeon), summing to 24 s.", "Together these used 33 vCPU-minutes."]}}